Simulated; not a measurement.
{"conductor": "PtAl2 (fluorite)", "space_group": "Fm-3m (225)", "shape": "a free-standing wire along [100]", "atoms_in_the_bare_cut's_repeat": "Al6Pt3", "nominal_diameter_nm_at_r²SCAN's_lattice": 0.58, "series": ["The wires of PtAl2 (fluorite) along [100]"], "about": "The ballistic conductance counts the channels that are open along the current, with the atoms at rest. It's the most that this perfect periodic structure could pass, with ideal contacts, and isn't a resistivity: a real line conducts far less once it's longer than a mean free path, and roughness can scatter its surface's states most.", "method": "Plane-wave PAW DFT in VASP, in r²SCAN, PBEsol, RPBE and PBEsol+SOC, at 450 eV, with the datasets Al and Pt, about 11 Å of vacuum and no dipole correction. The structure is r²SCAN's, and in PBEsol and RPBE it's scaled evenly to that method's own bulk volume, without being relaxed again. PBEsol+SOC adds spin–orbit coupling to PBEsol's converged potential, without further self-consistency. The self-consistent run, which gives the work function, has a Gaussian smearing of 0.06 eV, and k-points that span 60 Å or more. In its fixed potential we took the bands and their slopes at 41 k-points in r²SCAN, on a mesh that is 4 times as fine near the Fermi level. Our own script then continued each level linearly across its cell of that mesh, found the chemical potential at 300 K, and averaged the number of open channels over the electrons' energies. The bulk's values are calculated likewise, along the same direction. The nominal diameter and cross-section are those of a cylinder that holds the conductor's atoms at the bulk's mean volume for an atom. The excess energy is at 0 K, over as much of the bulk crystal as its atoms make. 1 fΩ m² is 10⁻¹⁵ Ω m², and one quantum is 77.5 µS.", "structure_found_by": "Of the round cuts of about this diameter through the crystal, we took the one that breaks the fewest bonds for its girth and keeps near the formula, by a count of bonds and not by DFT. It keeps r²SCAN's bulk lattice along its axis, in the shortest repeat. PBEsol relaxed all its atoms, both as cut and from a shaken start with no symmetry. The shaken one ended no lower, to within 5 meV, so r²SCAN then relaxed the other. Longer repeats and other packings weren't searched, so it needn't be the lowest form, and a real wire might reconstruct or break up. r²SCAN's relaxation has 0.1 eV of smearing, and k-points that span 80 Å or more. With those it also tried a start with parallel moments and one with mixed signs. No moment of 0.1 μB stayed that lowers the cell by 3 meV, so the final runs start with no spin. r²SCAN was also searched again with its final run's settings, from parallel and mixed moments, and the lowest settled state is taken if it's over 3 meV lower, in that method alone and with no further relaxation.", "tests": "Our sums gave free electrons' exact conductance within 1% in one, two and three dimensions, but they can miscount at a node or a small gap, usually upwards, unless the mesh there is very fine. Several metals' bulk conductances are within about 1% of those that a second code, our DFT code, gave by another method, and CoSi's and CuAl2's within 3%. A finer mesh moved most tested bulks' by at most about 1%. In six wires, of Cu, Ru, Mo, NiAl, CoSi and NbAs, a cutoff of 600 eV, 5 Å more vacuum or denser k-points in the self-consistent run moved r²SCAN's conductance by at most 1.3%, its excess energy by 0.2% and its work function by 0.09 eV (2%). Two other settings matter more. ", "lab_check": "The conductance hasn't been checked against measurements. The work functions missed our check, on 24 clean faces of ten elements, in films of 1.5 nm or more, against Derry, Kern and Worth's recommended values (as arXiv:1902.07811 quotes them). On average r²SCAN's were 0.28 eV (5.9%) off, PBEsol's 0.20 eV (4.2%) and RPBE's 0.41 eV (8.7%), mostly too low, where our mark was 5%. Their changes between faces were 38 to 43% off, against a mark of 35%, though about 89% had the right sign.", "doubts": ["Some of these results are doubtful; see the notes after them."], "results": {"r²SCAN": {"ballistic_conductance_along": {"[100]": {"in_quanta_of_2e2_over_h": 0.001, "per_area_of_the_cross_section_per_fOhm_m2": 0.0003, "the_bulk's_per_fOhm_m2": 0.921, "over_the_bulk's": 0.0003, "quanta_with_the_chemical_potential_shifted_by_eV": {"-0.2": 0.644, "-0.1": 0.018, "+0.1": 0.0316, "+0.2": 0.99}, "conductivity_over_the_bulk's_if_all_states_had_one_lifetime": 0.0001}}, "gap_eV": 0.44, "density_of_states_at_the_chemical_potential_per_eV_and_atom_of_the_conductor": 0.0007, "the_bulk's_density_of_states": 0.376, "work_function_eV": 4.28, "excess_energy_eV_per_atom": 1.253, "excess_energy_per_nominal_surface_J_m2": 1.69}, "PBEsol": {"lengths_scaled_by": 0.9993, "ballistic_conductance_along": {"[100]": {"in_quanta_of_2e2_over_h": 0.0058, "per_area_of_the_cross_section_per_fOhm_m2": 0.0017, "the_bulk's_per_fOhm_m2": 0.922, "over_the_bulk's": 0.0019, "quanta_with_the_chemical_potential_shifted_by_eV": {"-0.2": 1.63, "-0.1": 0.0949, "+0.1": 0.168, "+0.2": 2.12}, "conductivity_over_the_bulk's_if_all_states_had_one_lifetime": 0.0005}}, "gap_eV": 0.34, "density_of_states_at_the_chemical_potential_per_eV_and_atom_of_the_conductor": 0.0033, "the_bulk's_density_of_states": 0.392, "work_function_eV": 4.31, "excess_energy_eV_per_atom": 1.272, "excess_energy_per_nominal_surface_J_m2": 1.72}, "RPBE": {"lengths_scaled_by": 1.0129, "ballistic_conductance_along": {"[100]": {"in_quanta_of_2e2_over_h": 0.0162, "per_area_of_the_cross_section_per_fOhm_m2": 0.0047, "the_bulk's_per_fOhm_m2": 0.899, "over_the_bulk's": 0.0052, "quanta_with_the_chemical_potential_shifted_by_eV": {"-0.2": 2.01, "-0.1": 0.202, "+0.1": 0.379, "+0.2": 1.9}, "conductivity_over_the_bulk's_if_all_states_had_one_lifetime": 0.002}}, "gap_eV": 0.27, "density_of_states_at_the_chemical_potential_per_eV_and_atom_of_the_conductor": 0.0069, "the_bulk's_density_of_states": 0.403, "work_function_eV": 4.19, "excess_energy_eV_per_atom": 1.021, "excess_energy_per_nominal_surface_J_m2": 1.34}, "PBEsol+SOC": {"lengths_scaled_by": 0.9993, "ballistic_conductance_along": {"[100]": {"in_quanta_of_2e2_over_h": 0.0055, "per_area_of_the_cross_section_per_fOhm_m2": 0.0016, "the_bulk's_per_fOhm_m2": 0.869, "over_the_bulk's": 0.0019, "quanta_with_the_chemical_potential_shifted_by_eV": {"-0.2": 1.56, "-0.1": 0.0962, "+0.1": 0.148, "+0.2": 1.34}, "conductivity_over_the_bulk's_if_all_states_had_one_lifetime": 0.0004}}, "gap_eV": 0.34, "density_of_states_at_the_chemical_potential_per_eV_and_atom_of_the_conductor": 0.0037, "the_bulk's_density_of_states": 0.395}}, "agreement_on_the_conductance_per_area": {"[100]": {"range_across_methods_as_percent_of_their_mean": 210, "it_is": "below the bulk's in every method"}}, "inside_the_wire": {"about": "In r²SCAN.", "a_bond_joins_atoms_of_the_ideal_cut_within_A": 3.07, "percent_of_the_bulk's_bonds_lost": 43, "mean_change_in_a_bond's_length_percent": -2.3, "widest_distance_across_between_nuclei_A": 4.2, "percent_of_atoms_that_lost_a_bond": 100}, "structure_in_r²SCAN": {"repeat_A": [[5.9, 0.0, 0.0]], "currents'_directions": {"[100]": [1.0, 0.0, 0.0]}, "atoms_A": [["Pt", 0.0, 3.244, 6.842], ["Al", 4.471, 5.329, 6.842], ["Al", 1.429, 5.329, 6.842], ["Al", 4.25, 2.922, 8.565], ["Al", 1.65, 2.922, 8.565], ["Pt", 2.95, 4.98, 8.744], ["Al", 4.25, 2.922, 5.118], ["Al", 1.65, 2.922, 5.118], ["Pt", 2.95, 4.98, 4.939]]}, "notes_on_the_results": {"doubts": ["In r²SCAN, PBEsol, RPBE and PBEsol+SOC it has a gap, so only thermal carriers conduct, and their number is very unsure, as these functionals usually underestimate gaps. The work function is then counted from within that gap."]}, "run_times": ["r²SCAN relaxation of a bulk crystal, in VASP, 2 runs (3 atoms): 27 to 54 s each on 16 vCPUs (Intel Xeon).", "r²SCAN bands of a bulk crystal, in VASP (3 atoms): 103 s on 32 vCPUs (Intel Xeon).", "PBEsol relaxation of a bulk crystal, in VASP, 2 runs (3 atoms): 10 to 24 s each on 16 vCPUs (Intel Xeon).", "PBEsol bands of a bulk crystal, in VASP (3 atoms): 41 s on 32 vCPUs (AMD EPYC).", "RPBE relaxation of a bulk crystal, in VASP, 2 runs (3 atoms): 9 to 19 s each on 16 vCPUs (AMD EPYC, Intel Xeon).", "RPBE bands of a bulk crystal, in VASP (3 atoms): 67 s on 32 vCPUs (AMD EPYC).", "PBEsol bands with spin–orbit coupling of a bulk crystal, in VASP (3 atoms): 295 s on 32 vCPUs (Intel Xeon).", "PBEsol relaxation of a wire, in VASP, 2 runs (9 atoms): 118 to 151 s each on 16 vCPUs (AMD EPYC).", "r²SCAN relaxation of a wire, in VASP (9 atoms): 155 s on 16 vCPUs (AMD EPYC).", "r²SCAN single point of a wire, in VASP, 4 runs (9 atoms): 227 to 314 s each on 16 vCPUs (AMD EPYC, Intel Xeon).", "r²SCAN bands of a wire, in VASP (9 atoms): 377 s on 16 vCPUs (Intel Xeon).", "r²SCAN single point of a bulk crystal, in VASP (3 atoms): 79 s on 16 vCPUs (AMD EPYC).", "PBEsol bands of a wire, in VASP (9 atoms): 203 s on 16 vCPUs (Intel Xeon).", "PBEsol single point of a bulk crystal, in VASP (3 atoms): 28 s on 16 vCPUs (AMD EPYC).", "RPBE bands of a wire, in VASP (9 atoms): 249 s on 16 vCPUs (AMD EPYC).", "RPBE single point of a bulk crystal, in VASP (3 atoms): 34 s on 16 vCPUs (Intel Xeon).", "PBEsol bands with spin–orbit coupling of a wire, in VASP (9 atoms): 740 s on 16 vCPUs (Intel Xeon)."]}